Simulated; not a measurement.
{"formula": "LaTiO2N", "space_group": "P2_1", "property": "electric field gradients and quadrupole couplings", "method": {"name": "r²SCAN", "program": "dft", "known_error": "In our tests on 74 crystals, 83 quadrupole couplings of various elements lay typically 10% from the measured ones, and within 25% four times in five, though small ones can be far off."}, "notes": ["The gradients are for atoms at rest. Vzz is the tensor's principal value of largest size. A coupling is the size of eQVzz/h, for the isotope's tabulated quadrupole moment Q (Stone, IAEA, INDC(NDS)-0833, 2021). A site's number counts its element's sites in the structure's order.", "The remaining notes are on the crystal's structure and ground state.", "The gap in r²SCAN is typically 20 to 30% too narrow, by our tests."], "caution": "Some of these results are doubtful; see the notes after them.", "values": {"sites": {"La1": {"Vzz_1e21_V_per_m2": -9.3, "asymmetry": 0.43, "isotope": "139La", "quadrupole_coupling_size_MHz": 46.3, "highest_NQR_line_MHz": 9.73}, "La2": {"Vzz_1e21_V_per_m2": -11.0, "asymmetry": 0.68, "isotope": "139La", "quadrupole_coupling_size_MHz": 54.7, "highest_NQR_line_MHz": 11.1}, "Ti1": {"Vzz_1e21_V_per_m2": -5.03, "asymmetry": 0.04, "isotope": "49Ti", "quadrupole_coupling_size_MHz": 30.0, "highest_NQR_line_MHz": 6.44}, "Ti2": {"Vzz_1e21_V_per_m2": 2.03, "asymmetry": 0.46, "isotope": "49Ti", "quadrupole_coupling_size_MHz": 12.1, "highest_NQR_line_MHz": 2.54}, "O1": {"Vzz_1e21_V_per_m2": -1.16, "asymmetry": 0.72, "isotope": "17O", "quadrupole_coupling_size_MHz": 0.72, "highest_NQR_line_MHz": 0.2}, "O2": {"Vzz_1e21_V_per_m2": -1.7, "asymmetry": 0.81, "isotope": "17O", "quadrupole_coupling_size_MHz": 1.05, "highest_NQR_line_MHz": 0.287}, "O3": {"Vzz_1e21_V_per_m2": -0.74, "asymmetry": 0.76, "isotope": "17O", "quadrupole_coupling_size_MHz": 0.461, "highest_NQR_line_MHz": 0.127}, "O4": {"Vzz_1e21_V_per_m2": 1.64, "asymmetry": 0.71, "isotope": "17O", "quadrupole_coupling_size_MHz": 1.02, "highest_NQR_line_MHz": 0.282}, "N1": {"Vzz_1e21_V_per_m2": -2.82, "asymmetry": 0.04, "Vzz_axis": "along c (towards a neighbouring Ti)", "isotope": "14N", "quadrupole_coupling_size_MHz": 1.39, "highest_NQR_line_MHz": 1.06}, "N2": {"Vzz_1e21_V_per_m2": -2.62, "asymmetry": 0.43, "Vzz_axis": "towards a neighbouring Ti", "isotope": "14N", "quadrupole_coupling_size_MHz": 1.3, "highest_NQR_line_MHz": 1.11}}}, "structure": {"cell": {"a": 5.543, "b": 5.558, "c": 7.993, "beta": 90.44}, "sites": [["La", "2a", 0.2485, 0, 0.2416], ["La", "2a", 0.2477, 0.9918, 0.7572], ["Ti", "2a", 0.249, 0.4949, 0.5146], ["Ti", "2a", 0.2651, 0.497, 0.9973], ["O", "2a", 0.0482, 0.1778, 0.9869], ["O", "2a", 0.0518, 0.787, 0.4854], ["O", "2a", 0.2372, 0.4489, 0.2517], ["O", "2a", 0.4521, 0.1874, 0.5142], ["N", "2a", 0.2442, 0.5129, 0.7459], ["N", "2a", 0.4569, 0.7752, 0.0133]], "relaxed_in": "r²SCAN", "starting_structure": "a calculated one from the Alexandria database"}, "ground_state": {"method": "r²SCAN", "program": "dft", "energy_above_hull_meV_per_atom": 0, "magnetic_order": "none"}, "notes_on_the_results": {"notes": ["By Löwdin's projections, N1's p orbital along the axis of Vzz holds 1.43 electrons, and the two across it 1.37 each on average; N2's p orbital along the axis of Vzz holds 1.43 electrons, and the two across it 1.37 each on average. These counts move charge from anions to cations, so they compare only between sites with like neighbours, and to about 0.03 electron. In our tests an imbalance of under 0.2 electron followed the gradient poorly.", "Where the asymmetry is near 1, Vzz's sign and axis say little."]}, "run_times": {"this_property": ["r²SCAN single point with electric field gradients (20 atoms, 150 k-points): 16 s on 16 vCPUs (AMD EPYC).", "r²SCAN single point (20 atoms, 150 k-points): 20 s on 16 vCPUs (AMD EPYC).", "Together these used 9.6 vCPU-minutes."]}}